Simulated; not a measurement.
{"formula": "Ta2RuPtSn2", "space_group": "I-42d", "property": "piezoelectric response", "method": {"name": "r²SCAN, from the Berry phases and stresses of strained cells, the Born charges and the vibrations at Γ, at 0 K", "program": "dft", "known_error": "In our tests of r²SCAN on three crystals like wurtzite, d₃₃ was 2 to 20% from the measured one, and a soft crystal's coefficients, or those whose electrons' and atoms' parts largely cancel, can be much further off."}, "notes": ["The coefficients are the independent ones of one domain, in Voigt's notation, with x along a and y in the plane of a and b. e is for a held strain, and d for a free crystal. Both change sign in the inverted crystal.", "The values leave out spin–orbit coupling.", "The remaining notes are on the crystal's structure and ground state.", "In an intermetallic compound, boride, carbide or silicide of a transition metal, the gap in r²SCAN can be too wide as well as too narrow."], "structure": {"cell": {"a": 6.205, "c": 12.374}, "sites": [["Ta", "8d", 0.2424, 0.25, 0.125], ["Ru", "4a", 0, 0, 0], ["Pt", "4b", 0, 0, 0.5], ["Sn", "8d", 0.7547, 0.25, 0.125]], "relaxed_in": "r²SCAN", "starting_structure": "a calculated one from the Open Quantum Materials Database"}, "values": {"largest_longitudinal_e_C_per_m2": 0.96, "largest_longitudinal_d_pC_per_N": 5.9, "largest_shear_d_pC_per_N": 10.9, "size_of_hydrostatic_d_pC_per_N": 0.0, "largest_longitudinal_g_mV_m_per_N": 23.4, "largest_thickness_coupling_k2_percent": 1.3, "largest_shear_thickness_coupling_k2_percent": 3.5, "largest_clamped_film_e31f_C_per_m2": 0.99, "largest_harvesting_figure_GPa": 3.9, "e_C_per_m2": {"e14": 0.81, "e36": 0.88}, "d_pC_per_N": {"d14": 9.9, "d36": 10.9}, "elastic_constants_GPa": {"C11": 274, "C12": 138, "C13": 138, "C33": 275, "C44": 81.6, "C66": 80.4}}, "ground_state": {"method": "r²SCAN", "program": "dft", "energy_above_hull_meV_per_atom": 0, "magnetic_order": "none"}, "notes_on_the_results": {"notes": ["The longitudinal e is largest in size along (x, y, z) = (0.58, 0.58, 0.58), at +0.96 C/m². Of that, +0.37 comes from the electrons with the atoms held, and +0.59 from the atoms' shifts.", "A plate's most nearly longitudinal thickness vibration has a coupling k² of up to 1.3%, with the plate's normal along (x, y, z) = (0.58, 0.58, 0.57). Along it, the static permittivity with the cell held is 27.6, and the stiffness against stretching is 292 GPa. A shear thickness vibration's k² is up to 3.5%, with the normal along (x, y, z) = (0.71, 0.00, 0.70). Its motion is along (x, y, z) = (0.00, 1.00, 0.00), with an e of 0.84 C/m² in size and a stiffness at zero field of 81.0 GPa. The static permittivity along that normal is 27.7.", "In a film that its substrate holds in the plane, the transverse coefficient e₃₁,f, which is the charge on its faces for a stretch in the plane, is up to 0.99 C/m² in size, with the film's normal along (x, y, z) = (0.48, 0.48, 0.73). With that normal, e₃₁,f is −0.99 C/m² for a stretch along (x, y, z) = (0.71, −0.71, 0.00), against −0.57 for one across that. Of the −0.99, −0.38 comes from the electrons with the atoms held, and −0.61 from the atoms' shifts, to which the vibration at 230 cm⁻¹ (61% Ru and 33% Sn, by kinetic energy) gives −0.50. The harvesting figure e₃₁,f²/ε is up to 3.9 GPa, with the normal along (x, y, z) = (0.48, 0.48, 0.73), where the film's relative permittivity is 28.2.", "In size, the largest longitudinal d is 5.9 pC/N, along (x, y, z) = (0.58, 0.58, 0.58). The largest voltage coefficient g of a plate with electrodes on its faces, which is d over the free crystal's permittivity, both along its normal, is 23.4 mV m/N, along (x, y, z) = (0.58, 0.58, 0.57). The largest shear coefficient of any cut is 10.9 pC/N in size, with the field along c, and the shear in the plane normal to the field. The crystal isn't polar, so an equal pressure on all sides gives no polarisation."]}, "run_times": {"this_property": ["r²SCAN DFPT Γ-point phonons, permittivity and Born charges with their ground state (12 atoms, 5×5×5 k-mesh, further k-points of its own for the field's response): 80 s on 16 vCPUs (AMD EPYC).", "r²SCAN single point with Berry-phase polarisation, 3 runs (12 atoms, 6×6×6 k-mesh): 27 to 35 s each on 4 vCPUs (AMD EPYC), summing to 94 s.", "r²SCAN single point with Berry-phase polarisation, 2 runs (12 atoms, 6×6×6 k-mesh): 18 to 19 s each on 16 vCPUs (AMD EPYC).", "Together these used 37 vCPU-minutes."]}}